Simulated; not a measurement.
{"formula": "Fe4RuIr5", "space_group": "P4/mmm", "property": "magnetocrystalline anisotropy and orbital moments", "method": {"name": "r²SCAN with spin–orbit coupling, in the projected form, by second variation, summed by tetrahedra", "program": "dft", "known_error": "On 20 ferromagnetic metals in our tests, given their measured structures and orders, it had the measured easy direction for 16 and the anisotropy constant within a factor of two for 10, but another order can reverse its sign. r²SCAN has no unique form for spins that can tilt. On 60 random magnets with small cells, in the DFT code but with smearing, older PAW data and coarser k-meshes, the spin–orbit part in its multicollinear form, which we trust less, differed from the projected form's by a median of 21%, and had the other sign for 6. In the projected form, second variation came within 10% of self-consistent runs for 56 of the 58 of those that had both."}, "notes": ["With so heavy an element, second variation can be a third off a self-consistent result.", "The anisotropy is for 0 K, and includes the dipolar energy. We haven't tested the orbital moments against measurements.", "The remaining notes are on the crystal's structure and ground state.", "r²SCAN puts the magnetic metals Cr, Fe and Co too low in energy beside many of their compounds, so one that has been made can seem unstable, most of all where that element is among its competing phases.", "r²SCAN can give a metal moments that are too large, or that the real one lacks, and can choose the wrong order."], "structure": {"cell": {"a": 2.746, "c": 17.741}, "sites": [["Fe", "2g", 0, 0, 0.206], ["Fe", "2g", 0, 0, 0.4018], ["Ru", "1a", 0, 0, 0], ["Ir", "1d", 0.5, 0.5, 0.5], ["Ir", "2h", 0.5, 0.5, 0.1047], ["Ir", "2h", 0.5, 0.5, 0.3025]], "relaxed_in": "r²SCAN", "starting_structure": "a calculated one from the Alexandria database"}, "values": {"anisotropy_constant_MJ_per_m3": -5.26, "anisotropy_energy_meV_per_magnetic_atom": -1.1, "easy_plane_at_right_angles_to": "c", "direction_is_clear_of_the_k_point_error": true, "orbital_moments_μB": {"spins along c": {"Fe1": 0.09, "Fe2": 0.097}, "spins along a": {"Fe1": 0.09, "Fe2": 0.084}}}, "ground_state": {"method": "r²SCAN", "program": "dft", "energy_above_hull_meV_per_atom": 27, "magnetic_order": "antiferromagnetic"}, "notes_on_the_results": {"notes": ["In the calculated order, spins are opposed in all of the Fe1–Fe1 pairs at 2.75 Å and in all of the Fe2–Fe2 pairs at 2.75 Å. An element's sites are numbered as they come in the structure. The real crystal's pattern can be another.", "Spin–orbit coupling is added to the collinear state by second variation. In r²SCAN the spin moments within atomic spheres are Fe1 ±3.11, Fe2 ±3.16 μB.", "The spins lie in the plane at right angles to c. Along c they cost 1.10 meV per magnetic atom more, so K = −5.26 MJ/m³, to within about 0.15 from the k-points and how they are summed.", "In meV per magnetic atom, the energy along a less that along c is made of −1.17 from spin–orbit coupling in second variation with smearing, +0.03 from removing the smearing and +0.04 from the dipolar fields between the atoms (without a sample's shape). Half the change in each element's spin–orbit energy is Fe −0.18, Ru +0.17, Ir −0.93. That splits what two elements cause together equally between them, and would add up to the first part if second order were exact.", "Orbital moments are means over a site's atoms, projected on orthogonalised (Löwdin) atomic orbitals, in second variation, and positive where parallel to the atom's spin.", "The dipolar part is summed over the spin density of the run without spin–orbit coupling. It leaves out each atom's field on itself, taking an atom to be all the points that lie nearest to it.", "In its projected form, r²SCAN sees the spin density only along the direction that is being tested, so a tilt of the spins away from that direction has no exchange field.", "The finest k-mesh has 1,600 points. The directions' energies are summed on it by tetrahedra, which have no smearing but converge more slowly with the k-mesh. The density, the spin and orbital moments and the elements' shares have a Gaussian smearing of 0.1 eV. The PAW data and the cutoff, of 627 eV, are the defaults of the DFT code."]}, "run_times": {"this_property": ["r²SCAN single point (20 atoms, 200 k-points, spin-polarised): 2.5 min on 8 vCPUs (Intel Xeon).", "NumPy and SciPy, dipolar sum over the spin density: 26 s on 8 vCPUs (Intel Xeon).", "r²SCAN single point with force-theorem magnetic anisotropy, continued from the converged state (20 atoms, 200 k-points, 1,600-point k-mesh for the non-self-consistent bands, spin-polarised): 20 min on 8 vCPUs (Intel Xeon).", "Together these used 3.0 vCPU-hours."]}}